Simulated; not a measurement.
{"formula": "Tl2AuSn3S8", "space_group": "R3m", "property": "relaxed structure and formation energy", "method": {"name": "r²SCAN+rVV10", "program": "our DFT code"}, "notes": ["A learned potential took the relaxation's first steps, and DFT finished it. No distortion of lower symmetry was looked for, except any that an order of spins or orbitals brings, so the crystal may be unstable against one.", "The values with spin–orbit coupling rest on a further run, with no atom moved and the spins started along c. All the others leave it out. In our tests on six compounds, our DFT code and VASP differed by 0.01 eV per atom on average in the coupling's effect on the formation energy.", "The hull is built from a list of measured and predicted phases of these elements, in the same method. Most of those were relaxed by a learned potential and then loosely by DFT, which in a few left the potential's cell as it was.", "In our tests the cohesive energies of 22 transition metals missed by 0.4 eV per atom on average, and a compound carries its elements' errors in proportion.", "Without spin–orbit coupling, which lowers free atoms of Tl, Pb, Bi and Po, the cohesive energy is too high.", "The states at the Fermi level are averaged over about 0.1 eV.", "A label such as Tl1 counts that element's sites, in the structure's order.", "The formation energy is relative to hcp Tl, fcc Au, grey Sn and orthorhombic S₈.", "Our list of phases has no other structure of this formula, so none was compared."], "caution": "Some of these results are doubtful; see the notes after them.", "structure": {"cell": {"a": 7.42, "c": 24.322}, "sites": [["Tl", "3a", 0, 0, 0], ["Tl", "3a", 0, 0, 0.3435], ["Au", "3a", 0, 0, 0.5366], ["Sn", "9b", 0.167, 0.833, 0.8135], ["S", "3a", 0, 0, 0.2076], ["S", "3a", 0, 0, 0.7532], ["S", "9b", 0.164, 0.836, 0.0909], ["S", "9b", 0.1819, 0.8181, 0.5458]], "relaxed_in": "r²SCAN+rVV10", "before_relaxation": {"source": "a calculated one from the Alexandria database", "space_group": "R3m", "cell": {"a": 7.522, "c": 25.016}, "sites": [["Tl", "3a", 0, 0, 0], ["Tl", "3a", 0, 0, 0.3445], ["Au", "3a", 0, 0, 0.5334], ["Sn", "9b", 0.1672, 0.8328, 0.8112], ["S", "3a", 0, 0, 0.2043], ["S", "3a", 0, 0, 0.7525], ["S", "9b", 0.162, 0.838, 0.0887], ["S", "9b", 0.1816, 0.8184, 0.5419]]}}, "values": {"formation_energy_eV_per_atom": -0.347, "energy_above_hull_meV_per_atom": 115, "cohesive_energy_eV_per_atom": 3.46, "band_gap_eV": 0.0, "states_at_fermi_level_per_eV_per_atom": 0.33, "unenhanced_sommerfeld_coefficient_mJ_per_K2_per_mol_of_atoms": 0.77, "density_g_per_cm3": 5.23, "volume_Å3_per_atom": 27.61, "magnetic_order": "ferromagnetic", "kind_of_order_is_decided_in_this_method": false, "net_moment_μB_per_formula_unit": 0.72, "formation_energy_with_spin_orbit_eV_per_atom": -0.324, "band_gap_with_spin_orbit_eV": 0.0, "dimensions_of_bonding": 3, "is_polar": true, "nearest_neighbours_Å": {"Au–S": 2.35, "Sn–S": 2.52, "Tl–S": 2.93}, "neighbours": {"Tl1": "6 S (3 at 3.05 and 3 at 3.53 Å)", "Tl2": "4 S (3 at 2.93 and 1 at 3.31 Å) [TlS₄, with angles of 80 and 132°]", "Au": "3 S at 2.35 Å [AuS₃ trigonal plane]", "Sn": "6 S (2 at 2.52 and 4 at 2.60 Å) [SnS₆ octahedron, angles 81 to 93°]", "S1": "3 Sn at 2.60 Å and 1 Tl at 3.31 Å", "S2": "3 Sn at 2.60 Å", "S3": "2 Sn at 2.52 Å (94° apart) and 2 Tl at 2.93 and 3.05 Å", "S4": "1 Au at 2.35 Å, 2 Sn at 2.60 Å and 1 Tl at 3.53 Å"}, "shortest_distances_of_other_pairs_Å": {"Sn–Sn": 3.7, "Au–Sn": 3.96}, "lowest_mixture_of_other_formulas": [{"formula": "SnS2", "space_group": "P-3m1", "share_of_atoms": 0.482, "formation_energy_eV_per_atom": -0.521, "structure_is_from": "the Materials Project"}, {"formula": "Tl2SnS3", "space_group": "Pnma", "share_of_atoms": 0.321, "formation_energy_eV_per_atom": -0.519, "structure_is_from": "our own calculations"}, {"formula": "Tl2Au4S3", "space_group": "Pmmn", "share_of_atoms": 0.161, "formation_energy_eV_per_atom": -0.273, "structure_is_from": "the Materials Project"}, {"formula": "S", "share_of_atoms": 0.036}], "energy_above_that_mixture_meV_per_atom": 115}, "notes_on_the_results": {"notes": ["Through its 6 S, Tl1 shares edges with 6 Sn, and corners with 3 Tl (Tl–S–Tl 92°) and 3 Au. Through its 4 S, Tl2 shares corners with 3 Tl (Tl–S–Tl 92°) and 9 Sn. Through its 3 S, Au shares corners with 3 Tl and 6 Sn. Through its 6 S, Sn shares edges with 2 Tl and 4 Sn, and corners with 3 Tl and 2 Au.", "The Tl₂SnS₃ in the mixture lies 18 meV per atom below a measured form, which is in space group C2/m (COD 1540278).", "The magnetic order is undecided, since the lowest states are too close to rank with confidence. DFT often gives a metal weak moments that the real one lacks, so this one's may not be real.", "Its Fermi level lies about 0.2 eV below a gap of about 1.0 eV, with 1 hole between them for every 14 atoms.", "Its states at the Fermi level have no value with spin–orbit coupling, since the ground state and the further runs with it and without it don't all have the same net moment, which may or may not be the coupling's doing."], "on_the_method": {"known_error": "On compounds with a large volume per atom in our tests, it missed measured formation enthalpies by 0.06 eV per atom and volumes by 1.7% on average. Its competing phases and elements may have used any of our builds. Put on one zero, their energies agreed within 0.13 meV per atom in nine of ten, but about one magnetic run in fifty ended in another state."}}, "run_times": {"relaxation_and_ground_state": ["The learned potential PET-MAD, first guess at the structure, which DFT may not use (14 atoms): 16 s on 4 vCPUs (AMD EPYC).", "Our DFT code, r²SCAN+rVV10 single point, 4 runs (14 atoms): from 23 s (108 k-points, light settings) to 24 s (25 k-points, spin-polarised) on 4 vCPUs (Intel Xeon), summing to 93 s.", "Our DFT code, r²SCAN+rVV10 single point, 11 runs (spin-polarised, light settings): from 9 s (14 atoms, 36 k-points) to 44 s (14 atoms, 108 k-points) on 16 vCPUs (Intel Xeon), summing to 4.0 min.", "Our DFT code, r²SCAN+rVV10 relaxation, 7 runs: from 16 s (14 atoms, 245 k-points, 2 steps) to 58 s (14 atoms, 245 k-points, spin-polarised, 5 steps) on 16 vCPUs (Intel Xeon), summing to 4.2 min.", "Our DFT code, r²SCAN+rVV10 single point with band energies, 3 runs (14 atoms, 242 k-points, spin-polarised): from 27 s (bands at 39 k-points) to 45 s (bands at 12 k-points) on 16 vCPUs (Intel Xeon), summing to 1.9 min.", "Our DFT code, r²SCAN+rVV10 single point with density of states (14 atoms, 4×4×4 k-mesh, 8×8×8 k-mesh for the density of states, spin-polarised): 34 s on 16 vCPUs (Intel Xeon).", "Our DFT code, r²SCAN+rVV10+SOC single point with density of states (14 atoms, 4×4×4 k-mesh, 8×8×8 k-mesh for the density of states): 2.2 min on 16 vCPUs (Intel Xeon).", "Together these used 3.6 vCPU-hours."]}}